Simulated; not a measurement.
{"formula": "Sc5Pt6Sn", "space_group": "Immm", "property": "relaxed structure and formation energy", "method": {"name": "r²SCAN", "program": "our DFT code", "known_error": "On alloys and other crystals with few anions or none in our tests, it missed measured formation enthalpies by 0.05 eV per atom and volumes by 1.5% on average. Its competing phases and elements may have used any of our builds. Put on one zero, their energies agreed within 0.13 meV per atom in nine of ten, but about one magnetic run in fifty ended in another state."}, "notes": ["A learned potential took the relaxation's first steps, and DFT finished it. No distortion of lower symmetry was looked for, except any that an order of spins or orbitals brings, so the crystal may be unstable against one.", "The values with spin–orbit coupling rest on a further run, with no atom moved. All the others leave it out. In our tests on six compounds, our DFT code and VASP differed by 0.01 eV per atom on average in the coupling's effect on the formation energy.", "The hull is built from a list of measured and predicted phases of these elements, in the same method. Most of those were relaxed by a learned potential and then loosely by DFT, which in a few left the potential's cell as it was.", "In our tests the cohesive energies of 22 transition metals missed by 0.4 eV per atom on average, and a compound carries its elements' errors in proportion.", "The states at the Fermi level are averaged over about 0.1 eV.", "A label such as Sc1 counts that element's sites, in the structure's order.", "The formation energy is relative to hcp Sc (ferromagnetic in r²SCAN, unlike the real metal; the moments lower that metal by about 40 meV per Sc atom), fcc Pt and grey Sn.", "Our list of phases has no other structure of this formula, so none was compared.", "r²SCAN puts grey tin, the reference for Sn, about 0.1 eV per atom too far below white tin, the metal (against the real difference in Mehl et al., arXiv:2010.07168). So a metal's formation energy can be about 0.1 eV too high for each Sn atom, as our fit to measured intermetallics also finds, with a wide scatter. That changes its energy above the hull only where elemental Sn is a competing phase."], "values": {"formation_energy_eV_per_atom": -1.196, "energy_above_hull_meV_per_atom": 45, "cohesive_energy_eV_per_atom": 5.99, "band_gap_eV": 0.0, "states_at_fermi_level_per_eV_per_atom": 0.47, "unenhanced_sommerfeld_coefficient_mJ_per_K2_per_mol_of_atoms": 1.12, "density_g_per_cm3": 11.78, "volume_Å3_per_atom": 17.79, "magnetic_order": "none", "formation_energy_with_spin_orbit_eV_per_atom": -1.161, "band_gap_with_spin_orbit_eV": 0.0, "states_at_fermi_level_with_spin_orbit_per_eV_per_atom": 0.49, "dimensions_of_bonding": 3, "is_polar": false, "nearest_neighbours_Å": {"Sc–Pt": 2.76, "Pt–Sn": 2.94}, "neighbours": {"Sc1": "8 Pt (4 at 2.76 and 4 at 2.90 Å), 4 Sc at 3.29 Å and 2 Sn at 3.33 Å", "Sc2": "8 Pt (2 at 2.81, 2 at 2.87 and 4 at 2.88 Å), 2 Sn at 3.20 Å and 4 Sc (2 at 3.31 and 2 at 3.34 Å)", "Sc3": "8 Pt (2 at 2.78, 2 at 2.79 and 4 at 2.81 Å) and 6 Sc (2 at 3.29, 2 at 3.31 and 2 at 3.34 Å)", "Pt1": "6 Sc (2 at 2.76, 2 at 2.79 and 2 at 2.87 Å), 2 Sn at 2.94 Å and 5 Pt (1 at 3.03 and 4 at 3.34 Å)", "Pt2": "7 Sc at 2.78 to 2.90 Å, 1 Sn at 2.97 Å and 5 Pt (2 at 3.13, 1 at 3.22 and 2 at 3.34 Å)", "Sn": "8 Pt (4 at 2.94 and 4 at 2.97 Å) and 6 Sc (4 at 3.20 and 2 at 3.33 Å)"}, "lowest_mixture_of_other_formulas": [{"formula": "ScPt", "space_group": "Cmcm", "share_of_atoms": 0.5, "formation_energy_eV_per_atom": -1.32, "structure_is_from": "OQMD"}, {"formula": "ScPt2", "space_group": "I4_1/amd", "share_of_atoms": 0.25, "formation_energy_eV_per_atom": -1.218, "structure_is_from": "Alexandria"}, {"formula": "ScPtSn", "space_group": "F-43m", "share_of_atoms": 0.25, "formation_energy_eV_per_atom": -1.107, "structure_is_from": "OQMD"}], "energy_above_that_mixture_meV_per_atom": 45}, "structure": {"cell": {"a": 4.612, "b": 6.669, "c": 13.882}, "sites": [["Sc", "2a", 0, 0, 0], ["Sc", "4i", 0, 0, 0.3397], ["Sc", "4j", 0.5, 0, 0.1688], ["Pt", "4h", 0, 0.2729, 0.5], ["Pt", "8l", 0, 0.2418, 0.1739], ["Sn", "2d", 0.5, 0, 0.5]], "relaxed_in": "r²SCAN", "before_relaxation": {"source": "a calculated one from the Alexandria database", "space_group": "Immm", "cell": {"a": 4.68, "b": 6.548, "c": 14.162}, "sites": [["Sc", "2a", 0, 0, 0], ["Sc", "4i", 0, 0, 0.3379], ["Sc", "4j", 0.5, 0, 0.1674], ["Pt", "4h", 0, 0.2686, 0.5], ["Pt", "8l", 0, 0.2432, 0.1745], ["Sn", "2d", 0.5, 0, 0.5]]}}, "notes_on_the_results": {"notes": ["The ScPt in the mixture lies 15 meV per atom below a measured form, which is in space group Pm-3m (COD 1523662).", "The ScPtSn in the mixture lies 28 meV per atom below a measured form, which is in space group P-62c (COD 7222598).", "The relaxed crystal is itself among the listed phases, one from Alexandria.", "No lower state came from starting with parallel or opposed spins."]}, "run_times": {"relaxation_and_ground_state": ["The learned potential PET-MAD, first guess at the structure, which DFT may not use (12 atoms): 10 s on 4 vCPUs (AMD EPYC).", "Our DFT code, r²SCAN single point, 10 runs (12 atoms): from 7 s (144 k-points, light settings) to 17 s (144 k-points, spin-polarised, light settings) on 4 vCPUs (AMD EPYC), summing to 2.3 min.", "Our DFT code, r²SCAN single point (12 atoms, 432 k-points): 11 s on 16 vCPUs (AMD EPYC).", "Our DFT code, r²SCAN relaxation, 2 runs (12 atoms): 14 s (200 k-points, 6 steps) and 16 s (432 k-points, 4 steps) on 16 vCPUs (AMD EPYC).", "Our DFT code, r²SCAN single point with band energies (12 atoms, 192 k-points, bands at 175 k-points): 14 s on 16 vCPUs (AMD EPYC).", "Our DFT code, r²SCAN single point with density of states (12 atoms, 135 k-points, 1,080-point k-mesh for the density of states): 13 s on 16 vCPUs (AMD EPYC).", "Our DFT code, r²SCAN+SOC single point with density of states (12 atoms, 135 k-points, 1,080-point k-mesh for the density of states): 47 s on 16 vCPUs (AMD EPYC).", "Together these used 41 vCPU-minutes."]}}